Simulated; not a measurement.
{"formula": "ZrIr5Al4", "space_group": "P4/mmm", "property": "relaxed structure and formation energy", "method": {"name": "r²SCAN", "program": "our DFT code", "known_error": "On alloys and other crystals with few anions or none in our tests, it missed measured formation enthalpies by 0.05 eV per atom and volumes by 1.5% on average. Its competing phases and elements may have used one too. Put on one zero, their energies agreed within 0.13 meV per atom in nine of ten, but about one magnetic run in fifty ended in another state."}, "notes": ["A learned potential took the relaxation's first steps, and DFT finished it. No distortion of lower symmetry was looked for, except any that an order of spins or orbitals brings, so the crystal may be unstable against one.", "The values with spin–orbit coupling rest on a further run, with no atom moved. All the others leave it out. In our tests on six compounds, our DFT code and VASP differed by 0.01 eV per atom on average in the coupling's effect on the formation energy.", "The hull is built from a list of measured and predicted phases of these elements, in the same method. Most of those were relaxed by a learned potential and then loosely by DFT, which in a few left the potential's cell as it was.", "In our tests the cohesive energies of 22 transition metals missed by 0.4 eV per atom on average, and a compound carries its elements' errors in proportion.", "The states at the Fermi level are averaged over about 0.1 eV.", "A label such as Ir1 counts that element's sites, in the structure's order.", "The formation energy is relative to ω-Zr (lower in r²SCAN than its usual form), fcc Ir and fcc Al.", "Our list of phases has no other structure of this formula, so none was compared."], "values": {"formation_energy_eV_per_atom": -1.039, "energy_above_hull_meV_per_atom": 0, "cohesive_energy_eV_per_atom": 6.61, "band_gap_eV": 0.0, "states_at_fermi_level_per_eV_per_atom": 0.21, "unenhanced_sommerfeld_coefficient_mJ_per_K2_per_mol_of_atoms": 0.49, "density_g_per_cm3": 13.54, "volume_Å3_per_atom": 14.23, "magnetic_order": "none", "formation_energy_with_spin_orbit_eV_per_atom": -1.014, "band_gap_with_spin_orbit_eV": 0.0, "states_at_fermi_level_with_spin_orbit_per_eV_per_atom": 0.21, "dimensions_of_bonding": 3, "is_polar": false, "nearest_neighbours_Å": {"Ir–Al": 2.57, "Zr–Ir": 2.89}, "neighbours": {"Zr": "8 Ir at 2.89 Å and 4 Zr at 2.98 Å [cuboctahedron]", "Ir1": "8 Al at 2.60 Å and 6 Ir (4 at 2.98 and 2 at 3.00 Å)", "Ir2": "4 Al at 2.57 Å, 4 Zr at 2.89 Å and 5 Ir (4 at 2.98 and 1 at 3.05 Å)", "Ir3": "8 Al (4 at 2.57 and 4 at 2.64 Å) and 6 Ir (4 at 2.98, 1 at 3.00 and 1 at 3.05 Å)", "Al1": "8 Ir (4 at 2.57 and 4 at 2.64 Å) and 5 Al (4 at 2.98 and 1 at 3.06 Å)", "Al2": "8 Ir (4 at 2.57 and 4 at 2.60 Å) and 6 Al (4 at 2.98, 1 at 3.04 and 1 at 3.06 Å)"}, "shortest_distances_of_other_pairs_Å": {"Zr–Al": 3.44}, "lowest_mixture_of_other_formulas": [{"formula": "ZrIr3Al2", "space_group": "P4/mmm", "share_of_atoms": 0.6, "formation_energy_eV_per_atom": -1.019, "structure_is_from": "Alexandria"}, {"formula": "IrAl", "space_group": "Pm-3m", "share_of_atoms": 0.4, "formation_energy_eV_per_atom": -1.037, "structure_is_from": "the Materials Project"}], "energy_above_that_mixture_meV_per_atom": -13}, "structure": {"cell": {"a": 2.977, "c": 16.052}, "sites": [["Zr", "1a", 0, 0, 0], ["Ir", "1d", 0.5, 0.5, 0.5], ["Ir", "2h", 0.5, 0.5, 0.123], ["Ir", "2h", 0.5, 0.5, 0.3133], ["Al", "2g", 0, 0, 0.2144], ["Al", "2g", 0, 0, 0.4053]], "relaxed_in": "r²SCAN", "before_relaxation": {"source": "a calculated one from the Alexandria database", "space_group": "P4/mmm", "cell": {"a": 2.99, "c": 16.265}, "sites": [["Zr", "1a", 0, 0, 0], ["Ir", "1d", 0.5, 0.5, 0.5], ["Ir", "2h", 0.5, 0.5, 0.1229], ["Ir", "2h", 0.5, 0.5, 0.313], ["Al", "2g", 0, 0, 0.2136], ["Al", "2g", 0, 0, 0.405]]}}, "notes_on_the_results": {"notes": ["The relaxed crystal is itself among the listed phases, one from Alexandria.", "No lower state came from starting with parallel or opposed spins."]}, "run_times": {"relaxation_and_ground_state": ["The learned potential PET-MAD, first guess at the structure, which DFT may not use (10 atoms): 18 s on 4 vCPUs (AMD EPYC).", "Our DFT code, r²SCAN single point, 6 runs (10 atoms): from 11 s (288 k-points, light settings) to 23 s (288 k-points, spin-polarised, light settings) on 4 vCPUs (AMD EPYC), summing to 98 s.", "Our DFT code, r²SCAN single point, 4 runs (20 atoms, 144 k-points, spin-polarised, light settings): 10 to 34 s each on 16 vCPUs, summing to 68 s.", "Our DFT code, r²SCAN relaxation, 2 runs (10 atoms): 10 s (324 k-points, 5 steps) and 13 s (576 k-points, 4 steps) on 16 vCPUs (AMD EPYC).", "Our DFT code, r²SCAN single point with band energies (10 atoms, 507 k-points, bands at 169 k-points): 9 s on 16 vCPUs (AMD EPYC).", "Our DFT code, r²SCAN single point with density of states (10 atoms, 162 k-points, 1,296-point k-mesh for the density of states): 20 s on 4 vCPUs (AMD EPYC).", "Our DFT code, r²SCAN+SOC single point with density of states (10 atoms, 162 k-points, 1,296-point k-mesh for the density of states): 23 s on 16 vCPUs (AMD EPYC).", "Together these used 42 vCPU-minutes."]}}